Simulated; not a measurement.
{"formula": "Fe3Co7", "space_group": "C2/m", "property": "plasma frequency and Fermi velocity", "method": {"name": "r²SCAN", "program": "The DFT code and BoltzTraP2 26.3.1", "known_error": "In our tests on 28 metals, its plasma frequencies missed the measured ones by 13% in the median and were mostly too high, most of all in the magnets Fe and FeSn, at 1.7 and 2.6 times the measured."}, "notes": ["BoltzTraP2 interpolated the bands from 13120 irreducible k-points. The sums over the Fermi surface are at 300 K, without spin–orbit coupling. The plasma frequency is Drude's, unscreened. All electrons are taken to have one mean free path λ, which isn't calculated. Correlations that make electrons heavier are left out.", "These are the figures of the magnetic order that is given, and can change much with that order.", "The remaining notes are on the crystal's structure and ground state.", "r²SCAN puts the magnetic metals Cr, Fe and Co too low in energy beside many of their compounds, so one that has been made can seem unstable, most of all where that element is among its competing phases.", "r²SCAN can give a metal moments that are too large, or that the real one lacks, and can choose the wrong order."], "caution": "The crystal's structure or ground state is in some doubt; see the notes after the results.", "structure": {"cell": {"a": 11.973, "b": 3.988, "c": 4.891, "beta": 105.83}, "sites": [["Fe", "2a", 0, 0, 0], ["Fe", "4i", 0.2012, 0, 0.7983], ["Co", "2c", 0, 0, 0.5], ["Co", "4i", 0.2001, 0, 0.299], ["Co", "4i", 0.3999, 0, 0.0991], ["Co", "4i", 0.4014, 0, 0.5978]], "relaxed_in": "r²SCAN", "starting_structure": "a calculated one from the Alexandria database"}, "values": {"plasma_frequency_eV": 7.13, "rms_fermi_velocity_1e5_m_per_s": 5.58, "resistivity_times_mean_free_path_1e-16_ohm_m2": 7.23, "lowest_plasma_frequency_eV": 7.03, "highest_plasma_frequency_eV": 7.3, "resistivity_times_mean_free_path_along_best_axis_1e-16_ohm_m2": 6.47, "resistivity_times_mean_free_path_along_worst_axis_1e-16_ohm_m2": 7.8, "spin_polarisation_of_current_percent": 64}, "ground_state": {"method": "r²SCAN", "program": "dft", "energy_above_hull_meV_per_atom": 17, "magnetic_order": "ferromagnetic"}, "notes_on_the_results": {"notes": ["The plasma frequency is 7.30 eV normal to the ab plane, 7.05 along b and 7.03 along a, with a root mean square of 7.13.", "The resistivity times λ is 6.47 × 10⁻¹⁶ Ω m² at 5° from the normal to the ab plane, 7.55 along b and 7.80 at 5° from a, with a harmonic mean of 7.23.", "The mean plasma frequency is 6.45 eV for the majority spin and 3.03 eV for the minority spin, which add in squares. In these sums the two spins have 0.13 and 0.57 states per eV and atom, with root-mean-square velocities of 11.6 and 2.63 × 10⁵ m/s. With one relaxation time, the current's spin polarisation is 64%, in favour of the majority spin.", "The remaining notes are on the crystal's structure and ground state.", "The crystal's relaxation moved far from the starting structure."]}, "run_times": {"this_property": ["r²SCAN single point with band energies, 59 runs (10 atoms, 972 k-points, spin-polarised): from 27 s (bands at 347 k-points) to 71 s (bands at 320 k-points) on 16 vCPUs, summing to 44 min.", "BoltzTraP2, band interpolation and Boltzmann transport, 3 runs (10 atoms, 15 bands): from 37 s (216 irreducible k-points) to 44 s (1,403 irreducible k-points) on 4 vCPUs (AMD EPYC), summing to 2.0 min.", "BoltzTraP2, band interpolation and Boltzmann transport, 2 runs (10 atoms, 15 bands): 79 s (4,172 irreducible k-points) and 11 min (13,120 irreducible k-points) on 32 vCPUs (Intel Xeon).", "Together these used 19 vCPU-hours."]}}